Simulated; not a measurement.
{"formula": "KAu2O4", "space_group": "I4_1/a", "property": "Mössbauer parameters", "of": {"nucleus": "197Au"}, "method": {"name": "r²SCAN", "program": "dft", "known_error": "Those of linear gold(I) were 11 to 38% too small, and those of square-planar gold(III) up to 1.9 mm/s off, most of all where the measured one is near zero. These runs use the DFT code's usual PAW data, as the ground state did."}, "notes": ["The hyperfine field rests on the calculated magnetic order, leaves out its orbital and dipolar parts, which can be as large, and isn't given as a value. It has hardly been tested at this nucleus, and may be several times off.", "Spin–orbit coupling is left out, which can move the gradients at and beside Au. In our tests it moved some heavy elements' by next to nothing, and Bi's in Bi₂Se₃ by over half.", "The gradients are those of the magnetic state, whose order, uneven filling of the orbitals or slight distortion can give a site a gradient or an asymmetry that the structure's symmetry forbids.", "The remaining notes are on the crystal's structure and ground state.", "Without a U, r²SCAN can turn an insulating oxide or halide with moments into a metal.", "r²SCAN can give a metal moments that are too large, or that the real one lacks, and can choose the wrong order."], "caution": "The crystal's structure or ground state is in some doubt; see the notes after the results.", "structure": {"origin_choice": 2, "cell": {"a": 6.518, "c": 10.119}, "sites": [["K", "4a", 0, 0.25, 0.125], ["Au", "8d", 0, 0, 0.5], ["O", "16f", 0.147, 0.0056, 0.3298]], "relaxed_in": "r²SCAN", "starting_structure": "a calculated one from the Alexandria database"}, "values": {"sites": {"Au": {"isomer_shift_mm_per_s": null, "quadrupole_splitting_mm_per_s": 1.75, "Vzz_1e21_V_per_m2": 16.2, "asymmetry": 0.33, "Vzz_axis": "at 85° to its shortest bond (to O)", "contact_hyperfine_field_T": null}}}, "ground_state": {"method": "r²SCAN", "program": "dft", "energy_above_hull_meV_per_atom": 0, "magnetic_order": "ferromagnetic", "kind_of_order_is_decided_in_this_method": false}, "notes_on_the_results": {"notes": ["The parameters are for atoms at rest. Velocities are for the γ ray of 77.3 keV. The splitting has the sign of eQVzz, for the ground level's tabulated quadrupole moment Q of +547 mb (Stone, IAEA, INDC(NDS)-0833, 2021).", "At Au the isomer shift comes out as +2.26 mm/s.", "At Au the calculation gives a contact hyperfine field of −27.1 T, counted as positive along the crystal's net spin moment.", "By Löwdin's projections in the DFT code, Au's d orbitals hold 8.89 electrons, and dxy + dx²−y² − (dxz + dyz)/2 − dz² is −0.69, with z along the axis of Vzz. These counts move charge from anions to cations, so they compare only between sites with like neighbours, and to about 0.03 electron. A positive imbalance makes Vzz more positive, but uneven p orbitals, which aren't counted, often outweigh it.", "The isomer shift is against a source in Pt, from the density at the nucleus by a straight line that is fitted to the measured shifts of 12 sites. It misses those by nearly a fifth of their range, so the shift isn't given as a value.", "The remaining notes are on the crystal's structure and ground state.", "The magnetic order is undecided, since the lowest states are too close to rank with confidence."]}, "run_times": {"this_property": ["r²SCAN single point with electric field gradients (14 atoms, 10×10×10 k-mesh, spin-polarised): 29 s on 16 vCPUs (Intel Xeon).", "r²SCAN single point with electric field gradients on a coarser k-mesh as a check (14 atoms, 432 k-points, spin-polarised): 76 s on 4 vCPUs (Intel Xeon).", "r²SCAN single point (14 atoms, 432 k-points, spin-polarised): 39 s on 16 vCPUs (Intel Xeon).", "Together these used 23 vCPU-minutes."]}}